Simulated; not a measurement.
{"formula": "TiNbP2", "space_group": "P-3m1", "property": "magnetic ground state among collinear orders", "method": {"name": "r²SCAN", "program": "dft", "known_error": "On metals with no moment on V to Ni or in an f shell in our tests, it told rightly whether a magnet has a net moment or is an antiferromagnet in 4 of 7, gave moments to 7 of 18 that have no magnetic order, and made weak magnets' moments several times too large. Its competing phases and elements may have used any of our builds. Put on one zero, their energies agreed within 0.13 meV per atom in nine of ten, but about one magnetic run in fifty ended in another state."}, "notes": ["The moments are spins alone, and a site's is that within a sphere whose radius is about 0.4 of its atom's shortest bond."], "caution": "Some of these results are doubtful; see the notes after them.", "structure": {"cell": {"a": 3.422, "c": 6.297}, "sites": [["Ti", "1a", 0, 0, 0], ["Nb", "1b", 0, 0, 0.5], ["P", "2d", "1/3", "2/3", 0.2447]], "relaxed_in": "r²SCAN", "starting_structure": "a calculated one from the Alexandria database"}, "values": {"magnetic_order": "antiferromagnetic", "kind_of_order_is_decided_in_this_method": false, "net_moment_μB_per_formula_unit": 0.0, "site_moments_μB": {"Ti": [0.3, -0.3]}, "list_of_orders": [{"order": "the ground state's order (spins opposed in all of the Ti–Ti pairs at 6.31 Å)", "energy_meV_per_magnetic_atom": -2.2}, {"order": "no moments", "energy_meV_per_magnetic_atom": 0}]}, "ground_state": {"method": "r²SCAN", "program": "dft", "energy_above_hull_meV_per_atom": 99}, "notes_on_the_results": {"notes": ["By their coarse meshes of k-points, the list's energies can be several meV off.", "The magnetic order is undecided, since the lowest states are too close to rank with confidence. The values are for one of them. Spins are parallel out to 5.93 Å, and opposed in all of the Ti–Ti pairs at 6.30 Å and in none at 6.84 Å. The spins form alternating (001) layers, 6.3 Å apart. Only some starts reach its moments, and DFT often gives such a metal moments that the real one lacks, so this one's may not be real.", "This is the lowest state found from six collinear starts. The list's distances and energies, per Ti, are from rougher runs with fewer k-points, on the structure relaxed from parallel spins. With the two compared states relaxed and with the full k-points, this state lies 3.9 meV per Ti below the state without moments."]}}